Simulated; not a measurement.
{"formula": "KTl2CdCl5", "space_group": "Immm", "property": "effective masses", "method": {"name": "r²SCAN+rVV10 without spin–orbit coupling or phonons, as the bare bands' conductivity masses, averaged over each edge's carriers at 300 K", "program": "The DFT code and BoltzTraP2 26.3.1", "known_error": "In our tests against HSE06 with spin–orbit coupling, r²SCAN's mean masses were 8% off for the electrons of 12 semiconductors and 13% off for the holes of nine, which were mostly too light."}, "notes": ["A carrier's mass is the harmonic mean over directions.", "The distance to the next band is the least at one k-point, among the states within 0.1 eV of the edge.", "Spin–orbit coupling on its heavy atoms can change the masses markedly.", "Coordinates of k are in the reciprocal axes of the conventional cell.", "The remaining notes are on the crystal's structure and ground state.", "Without spin–orbit coupling, the gap in r²SCAN+rVV10 of a halide of Tl or Pb is typically about 10% too narrow.", "With spin–orbit coupling a gap in r²SCAN+rVV10 is usually too narrow, so it needn't be nearer the real one than the gap without."], "values": {"electron_mass_mₑ": 0.39, "electron_masses_by_direction_mₑ": {"along c": 0.28, "along b": 0.42, "along a": 0.54}, "electron_density_of_states_mass_mₑ": 0.39, "effective_density_of_conduction_states_at_300_K_per_cm3": 6.1e+18, "conduction_bottom_at": "zone-boundary point k = (0, 0, 1)", "distance_to_the_next_conduction_band_eV": 0.69, "hole_mass_mₑ": 0.83, "hole_masses_by_direction_mₑ": {"along c": 0.39, "along b": 1.1, "along a": 6.2}, "hole_density_of_states_mass_mₑ": 2.2, "effective_density_of_valence_states_at_300_K_per_cm3": 7.9e+19, "valence_top_at": "near k = (0, 0.29, 1)", "distance_to_the_next_valence_band_eV": 0.61}, "structure": {"cell": {"a": 5.019, "b": 7.239, "c": 15.16}, "sites": [["K", "2a", 0, 0, 0], ["Tl", "4j", 0.5, 0, 0.2931], ["Cd", "2c", 0.5, 0.5, 0], ["Cl", "2d", 0.5, 0, 0.5], ["Cl", "8l", 0, 0.2536, 0.3762]], "relaxed_in": "r²SCAN+rVV10", "starting_structure": "a calculated one from the Alexandria database"}, "ground_state": {"method": "r²SCAN+rVV10", "program": "dft", "energy_above_hull_meV_per_atom": 69, "magnetic_order": "none"}, "run_times": {"this_property": ["r²SCAN+rVV10 single point with band energies, 2 runs (9 atoms, 48 k-points): 11 s (bands at 1 k-point) and 16 s (bands at 42 k-points) on 4 vCPUs (Intel Xeon).", "r²SCAN+rVV10 single point with band energies, 5 runs (9 atoms, 48 k-points): from 9 s (bands at 245 k-points) to 18 s (bands at 320 k-points) on 16 vCPUs, summing to 64 s.", "BoltzTraP2, band interpolation and Boltzmann transport (9 atoms, 3 bands, 733 irreducible k-points): 17 s on 4 vCPUs (AMD EPYC).", "Together these used 20 vCPU-minutes."]}}